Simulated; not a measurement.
{"formula": "KGe2VCl8", "space_group": "P-1", "property": "refractive index and optical absorption", "method": {"name": "r²SCAN+U+rVV10 by independent particles, moved to HSE06's gap, without excitons, local fields, phonons or spin–orbit coupling", "program": "dft", "known_error": "We have no test on magnets, and in our tests on 54 other crystals with direct gaps over 1.2 eV, it missed the refractive index measured below the gap by 3% on average."}, "notes": ["HSE06 can hold up moments and open a false gap in a compound that is really a metal, as many with one d electron or a mixed valence are.", "The onsets share the error of HSE06's gap. In our tests on 44 magnetic insulators of 3d metals, HSE06 missed the measured gap, mostly an edge of absorption, by 0.7 eV on average, and was usually too wide.", "Coordinates of k are in the reciprocal axes of the conventional cell.", "The remaining notes are on the crystal's structure and ground state.", "In our tests on five chlorides and bromides, the gap in r²SCAN with a U was up to 1.5 eV too narrow.", "r²SCAN+U+rVV10 can choose the wrong magnetic order, or give one to a crystal that really has none."], "caution": "Some of these results are doubtful; see the notes after them.", "structure": {"cell": {"a": 6.398, "b": 6.88, "c": 8.07, "alpha": 90.82, "beta": 90.56, "gamma": 121.03}, "sites": [["K", "1a", 0, 0, 0], ["Ge", "2i", 0.3302, 0.6652, 0.6662], ["V", "1b", 0, 0, 0.5], ["Cl", "2i", 0.0624, 0.7616, 0.319], ["Cl", "2i", 0.263, 0.325, 0.3296], ["Cl", "2i", 0.3401, 0.6819, 0.9442], ["Cl", "2i", 0.3337, 0.0682, 0.6685]], "relaxed_in": "r²SCAN+U+rVV10 (U = 1 eV on V)", "starting_structure": "a calculated one from the Alexandria database"}, "values": {"refractive_index_at_long_wavelengths": 1.95, "electronic_permittivity": 3.82, "refractive_index_at_589_nm": 2.04, "refractive_index_at_589_nm_by_polarisation": {"at 31° from c": 1.96, "at 60° from c": 2.02, "at 29° from a": 2.13}, "birefringence_at_long_wavelengths": 0.098, "birefringence_at_589_nm": 0.17, "abbe_number": null, "onset_of_direct_absorption_at_1_per_μm_eV": 2.59, "onset_above_band_gap_eV": 0.26, "onset_of_direct_absorption_at_10_per_μm_eV": 4.18, "direct_absorption_at_589_nm_per_μm": 0, "efficiency_of_an_ideal_solar_cell_0.5_μm_thick_by_direct_absorption_percent": 9.5}, "ground_state": {"method": "r²SCAN+U+rVV10", "program": "dft", "energy_above_hull_meV_per_atom": 57, "magnetic_order": "ferromagnetic", "kind_of_order_is_decided_in_this_method": false}, "notes_on_the_results": {"notes": ["Every transition is moved up by 1.23 eV, which makes the least direct gap 2.41 eV, as in HSE06. The band gap in HSE06 is 2.33 eV, and without phonons nothing is absorbed between the two.", "The transition across r²SCAN+U+rVV10's least direct gap, at the zone-boundary point k = (0.5, 0, −0.5), is forbidden or nearly so: its Kane energy 2|p|²/m is under 0.01 eV. The first transition at that point whose mean Kane energy is 1 eV or more lies 2.49 eV higher.", "Some polarisation reaches 1 per μm at 2.54 eV, and at 3.98 eV all of them do, a spread of 1.43 eV. The first polarisation lies at 26° from b and the last at 48° from b, 39° apart. In between, the strongest absorption falls back to 2.0 per μm, at 3.78 eV.", "Up to 9 eV, the mean ε₂, smoothed by 0.1 eV, has peaks of 0.58 at 2.7 eV, 0.96 at 4.3 eV, 4.8 at 7.3 eV and 4.2 at 8.4 eV.", "The mean index rises by 0.1393 from 656 to 486 nm, for an Abbe number of 7.4, which doesn't count, since the crystal absorbs at or near those wavelengths.", "Sunlight (AM1.5G) offers 8.5 mA/cm² above the band gap of 2.33 eV, of which a film 500 nm thick on a mirror, with no reflection at its front, absorbs 5.1 by direct transitions. With only the radiative loss of a perfect absorber with that gap, a film's efficiency would be 9.5%. That is as uncertain as the absorption near the edge.", "The shift exceeds the gap that it corrects, so the strength of the absorption near the edge is uncertain. Where that absorption is strong, the index is uncertain too, even at long wavelengths. In a magnet one shift for all transitions is crude, and those within an ion's own shell, which colour many such crystals, are missing.", "The remaining notes are on the crystal's structure and ground state.", "The crystal's relaxation moved far from the starting structure.", "The crystal's strongest bonds, judged by their lengths, formed layers before its relaxation, and now form a three-dimensional network.", "The magnetic order is undecided, since the lowest states are too close to rank with confidence.", "The gap depends on the order: in r²SCAN+U+rVV10 and on the same k-points, another state, with opposed spins and no net moment, has a gap that is 0.24 eV wider."]}, "run_times": {"this_property": ["HSE06 single point with band energies (12 atoms, 24 k-points, bands at 8 k-points, spin-polarised): 68 s on 16 vCPUs (Intel Xeon).", "r²SCAN+U+rVV10 single point with independent-particle optics (12 atoms, 144 k-points, 36-point k-mesh for the optics, 115 bands, k·p interpolation between the k-points, spin-polarised): 86 s on 16 vCPUs (Intel Xeon).", "r²SCAN+U+rVV10 single point with independent-particle optics (12 atoms, 144 k-points, 1 k-point for the optics, 24 empty bands, spin-polarised): 2.2 min on 16 vCPUs (Intel Xeon).", "Together these used 76 vCPU-minutes."]}}